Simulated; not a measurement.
{"formula": "HfZrIr", "space_group": "Pnma", "property": "Mössbauer parameters", "of": {"nucleus": "193Ir"}, "method": {"name": "r²SCAN", "program": "dft", "known_error": "These runs use's own PAW data, which differ from the ground state's."}, "notes": ["Spin–orbit coupling is left out, which can move the gradients at and beside Hf and Ir. In our tests it moved some heavy elements' by next to nothing, and Bi's in Bi₂Se₃ by over half."], "structure": {"cell": {"a": 6.63, "b": 4.492, "c": 8.139}, "sites": [["Hf", "4c", 0.1489, 0.25, 0.0825], ["Zr", "4c", 0.0079, 0.25, 0.6751], ["Ir", "4c", 0.246, 0.25, 0.4131]], "relaxed_in": "r²SCAN", "starting_structure": "a calculated one from the Open Quantum Materials Database"}, "values": {"sites": {"Ir": {"isomer_shift_mm_per_s": 2.41, "quadrupole_splitting_mm_per_s": 2.83, "Vzz_1e21_V_per_m2": 18.3, "asymmetry": 0.05, "Vzz_axis": "at 40° to its shortest bond (to Zr)"}}}, "ground_state": {"method": "r²SCAN", "program": "dft", "energy_above_hull_meV_per_atom": 0, "magnetic_order": "none"}, "notes_on_the_results": {"notes": ["The parameters are for atoms at rest. Velocities are for the γ ray of 73 keV. The splitting has the sign of eQVzz, for the ground level's tabulated quadrupole moment Q of +751 mb (Stone, IAEA, INDC(NDS)-0833, 2021).", "By Löwdin's projections in the DFT code, Ir's d orbitals hold 7.93 electrons, and dxy + dx²−y² − (dxz + dyz)/2 − dz² is −0.02, with z along the axis of Vzz. These counts move charge from anions to cations, so they compare only between sites with like neighbours, and to about 0.03 electron. A positive imbalance makes Vzz more positive, but uneven p orbitals, which aren't counted, often outweigh it.", "The isomer shift is against Ir metal, from the density at the nucleus by a straight line that is fitted to the measured shifts of 7 sites. So few sites make the known error itself unsure, and five of them are complex ions, which we calculated in salts of our own choice."]}, "run_times": {"this_property": ["r²SCAN single point with electric field gradients (12 atoms, 792 k-points): 2.9 min on 4 vCPUs (Intel Xeon).", "r²SCAN single point with electric field gradients on a coarser k-mesh as a check (12 atoms, 360 k-points): 54 s on 4 vCPUs (Intel Xeon).", "r²SCAN single point (12 atoms, 360 k-points): 1.9 min on 4 vCPUs (Intel Xeon).", "Together these used 22 vCPU-minutes."]}}